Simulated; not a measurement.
{"title": "On β-ZrF₄(100), one Zr atom takes 1 H in exchange for the surface's halide", "sort": "ligand exchange", "process": "A model of a step in thermal atomic layer etching. Materials and reagents are varied systematically, so this pair needn't be a known or workable etch.", "surface": "β-ZrF₄(100). The reacting atom is one of the top Zr atoms, chosen for its low coordination. It starts with 6 F as neighbours, of which 1 F is terminal.", "notation": "Each energy is that of its equation's right side less the left, so it's negative where energy is released. What isn't in square brackets is a gas.", "series": [{"series": "On fluorides and fluorinated surfaces, a metal atom takes 1 H in exchange for the surface's halide", "what_changes": "the surface", "here": "β-ZrF₄(100)"}, {"series": "On surfaces of ZrF₄, a metal atom takes 1 H in exchange for the surface's halide", "what_changes": "the face or the site", "here": "β-ZrF₄(100)"}, {"series": "On β-ZrF₄(100), one Zr atom takes 1 of an anionic ligand in exchange for the surface's halide", "what_changes": "the ligand", "here": "H"}, {"series": "On β-ZrF₄(100), one Zr atom takes one H after another", "what_changes": "their number", "here": 1}], "method": {"slab": "The slab was cut from the crystal, at r²SCAN+rVV10's lattice, as a stoichiometric and nonpolar one whose ending the learned potential PET-MAD chose. Both its sides were relaxed in r²SCAN+rVV10 before its lowest atoms were held. For this record DFT relaxed all but the 54 held atoms of the slab's 160 (Zr₃₂F₁₂₈), in a periodic cell of 12.59 by 12.59 Å at 75° (1.54 nm²) that is 32.5 Å high.", "dft": "Plane-wave PAW DFT in our DFT code, with a cutoff of 570 eV (around which the plane waves fade out), the Γ point alone, Gaussian smearing of 0.02 eV and a dipole correction. Each gas is one molecule in a box, at the same cutoff. Structures were converged on r²SCAN+rVV10's own forces, to 0.03 eV/Å unless a doubt says otherwise, by our optimiser, in which a learned potential only chooses the next point. Each energy is then a single point with a search for lower electronic states, magnetic ones included. The values in HSE06-D3(BJ), rev-vdW-DF2, RPBE and ωB97M-V are such single points on r²SCAN+rVV10's structures, and not those methods' own minima or saddles. RPBE has no dispersion term, so can put a state that dispersion binds, as it does a large adsorbed molecule, far too high.", "search": "Each changed surface was searched with the potential PET-MAD-S 1.6, learned from r²SCAN without spin, with D3(BJ) added, in 144 to 480 relaxations from random starts, short hot dynamics, ligands placed anew and hops of anions. Only forms in which every ligand is whole and bonded to the reacting atom, and no other metal atom has moved by over 1.6 Å, were counted. Those counts include a deeper search, from new starts and with more moves of anions, for the surface without its Zr atom and 4 F. The vacancy was also searched without the limit on moves, which gained 0.1 eV at most. More starts were then made from these states' forms and their relatives' (with other ligands, or more or fewer, on this slab or a like one), and most were first relaxed and ranked with a second learned potential. Such a start led DFT to the given form of [the surface with 1 H on its Zr atom and 1 F fewer]. This record's counts and times leave out that ranking, and the starts that weren't kept. Molecules' shapes and spins were searched with the learned potential OrbMol-v2. DFT relaxed the lowest one or few of each, and its own lowest is given. A lower form may exist.", "crystal": "The bulk crystal is ZrF₄ in the space group C2/c, relaxed in r²SCAN+rVV10, with a 3×3×4 mesh of k-points."}, "known_errors": ["This sort missed our check against the temperatures at which chlorosilanes and TiCl₄ begin to etch fluoride powders, which tests only an order. Over 17 cases, the energy of an atom's whole removal from one flat face in r²SCAN+rVV10 put 28 of 38 like pairs (74%) in the measured order, where the mark was 75% and chance gives 50%. Those cases rest on seven slabs, and no other ligand or sort of surface was tested.", "A search with twice the effort and another seed led DFT to a form of one of the changed surfaces over 0.1 eV lower in 11 of 46 repeated cases (by up to 1.33 eV). Those repeats were made without any deeper search. On halides, slabs with 1.5 to 2.1 times the atoms changed 12 cases' energies by 0.076 eV on average (2.1% of their mean size), and by at most 0.22. VASP, on the same structures and where it found the same total moments, changed 26 cases' energies by 0.035 eV on average (1.3% of their mean size), and by at most 0.18. A finer k-mesh changed 24 cases' energies by 0.007 eV on average (0.2% of their mean size), and by at most 0.08.", "With two or more ligands on the atom, one search alone can miss a far lower form. ", "Molecules and crystals passed our check of the changes between like cases, against measured or tabulated enthalpies, which include the vibrations that these energies lack. r²SCAN+rVV10's mean errors, with their shares of the enthalpies' mean size, were 0.17 eV (5%) for 19 sublimations of halides, 0.10 eV (9%) for 13 gaseous dimers and adducts, 0.31 eV (33%) for 9 gas reactions that each exchange two to four F for Cl (half of it from InF₃ alone) and 0.33 eV (35%) for 4 reactions that form gaseous acetylacetonates. In the first two groups its values mostly lie above the enthalpies. On r²SCAN+rVV10's structures the four shares were 4, 8, 50 and 52% in HSE06-D3(BJ); 11, 10, 39 and 46% in rev-vdW-DF2; 43, 42, 41 and 53% in RPBE; 4, 5, 35 and 24% in ωB97M-V.", "Energies are electronic ones, extrapolated to no smearing, with no zero-point, thermal or entropy terms and no spin–orbit coupling. They hold for this slab and coverage, and the slab's size wasn't varied for this case.", "These are differences between minima. No barrier was calculated, nor any decomposition of the ligands, and each gas is the one written molecule, though some would condense or form larger ones."], "values": [{"quantity": "energy to take up the last ligand from its acid", "definition": "[the starting surface] + H₂ → [the surface with 1 H on its Zr atom and 1 F fewer] + HF", "eV": {"r²SCAN+rVV10": 2.3, "HSE06-D3(BJ)": 2.03, "rev-vdW-DF2": 2.13, "RPBE": 1.85, "ωB97M-V": 2.23}, "agreement": "The 4 methods with dispersion agree on the sign, and span 0.27 eV, or 12% of r²SCAN+rVV10's value. RPBE, without dispersion, has the same sign as r²SCAN+rVV10."}, {"quantity": "energy for the atom to leave with its ligands", "definition": "[the surface with 1 H on its Zr atom and 1 F fewer] → [the surface without its Zr atom and 4 F] + ZrHF₃", "eV": {"r²SCAN+rVV10": 3.4, "HSE06-D3(BJ)": 3.13, "rev-vdW-DF2": 2.64, "RPBE": 0.9, "ωB97M-V": 3.38}, "agreement": "The 4 methods with dispersion agree on the sign, and span 0.76 eV, or 22% of r²SCAN+rVV10's value. RPBE, without dispersion, has the same sign as r²SCAN+rVV10."}, {"quantity": "energy for the atom to leave as its plain halide", "definition": "[the starting surface] → [the surface without its Zr atom and 4 F] + ZrF₄", "eV": {"r²SCAN+rVV10": 3.45, "HSE06-D3(BJ)": 3.1, "rev-vdW-DF2": 2.56, "RPBE": 0.65, "ωB97M-V": 3.49}, "agreement": "The 4 methods with dispersion agree on the sign, and span 0.93 eV, or 27% of r²SCAN+rVV10's value. RPBE, without dispersion, has the same sign as r²SCAN+rVV10."}, {"quantity": "energy of the whole removal from this site", "definition": "[the starting surface] + H₂ → [the surface without its Zr atom and 4 F] + ZrHF₃ + HF", "eV": {"r²SCAN+rVV10": 5.7, "HSE06-D3(BJ)": 5.16, "rev-vdW-DF2": 4.77, "RPBE": 2.76, "ωB97M-V": 5.6}, "agreement": "The 4 methods with dispersion agree on the sign, and span 0.93 eV, or 16% of r²SCAN+rVV10's value. RPBE, without dispersion, has the same sign as r²SCAN+rVV10."}, {"quantity": "energy of the whole removal from the bulk crystal", "definition": "[one Zr atom's share of the bulk crystal] + H₂ → ZrHF₃ + HF", "eV": {"r²SCAN+rVV10": 4.84, "HSE06-D3(BJ)": 4.35, "rev-vdW-DF2": 4.09, "RPBE": 2.48, "ωB97M-V": 4.73}, "agreement": "The 4 methods with dispersion agree on the sign, and span 0.75 eV, or 15% of r²SCAN+rVV10's value. RPBE, without dispersion, has the same sign as r²SCAN+rVV10."}, {"quantity": "energy to take up the last ligand from another reagent", "definition": "[the starting surface] + SiH₄ → [the surface with 1 H on its Zr atom and 1 F fewer] + SiH₃F", "eV": {"r²SCAN+rVV10": 1.14, "HSE06-D3(BJ)": 1.03, "rev-vdW-DF2": 1.03, "RPBE": 0.88, "ωB97M-V": 1.12}, "agreement": "The 4 methods with dispersion agree on the sign, and span 0.11 eV, or 10% of r²SCAN+rVV10's value. RPBE, without dispersion, has the same sign as r²SCAN+rVV10."}, {"quantity": "energy of the whole removal from this site by that reagent", "definition": "[the starting surface] + SiH₄ → [the surface without its Zr atom and 4 F] + ZrHF₃ + SiH₃F", "eV": {"r²SCAN+rVV10": 4.55, "HSE06-D3(BJ)": 4.16, "rev-vdW-DF2": 3.67, "RPBE": 1.78, "ωB97M-V": 4.5}, "agreement": "The 4 methods with dispersion agree on the sign, and span 0.88 eV, or 19% of r²SCAN+rVV10's value. RPBE, without dispersion, has the same sign as r²SCAN+rVV10."}], "notes": ["In the search for the surface with 1 H on its Zr atom and 1 F fewer, the learned potential met a form 2.63 eV below the given one, in which a ligand broke up or bonded to another atom than a metal's, and which DFT didn't calculate. That potential is unreliable where electrons pass to such a metal: it put a hydride on ZrF₄ 2.2 eV lower with its H moved to an F, which in r²SCAN+rVV10 is 2.7 eV higher.", "With 1 H, 1 H lies under the surface, and no way there was calculated. So that state's energy isn't that of binding on top."], "states": {"about": "All of these are r²SCAN+rVV10's, unless a key names another method. An atom's number is its place in the cell, and a bonded neighbour is any atom within about 1.3 times the sum of the covalent radii. A slab's gap and edges are those of the whole thin slab at its k-points, surface states and underside included, so they aren't the material's own. Where a molecule has no bound empty level, its LUMO is a state of its box. The dipole is the whole cell's, and is positive where its positive end is on top. Numbers differ from state to state. Positions are those of the reacting atom, its ligands and their bonded neighbours, or of the atoms around a vacancy, with the vacuum along +z.", "each": [{"state": "the starting surface", "formula": "Zr₃₂F₁₂₈", "bonded_neighbours_Å": {"Zr25": "F143 1.87, F133 2.02, F110 2.03, F119 2.04, F124 2.05, F116 2.12"}, "bonds_that_tie_it_to_the_surface_Å": {"Zr25": [2.02, 2.03, 2.04, 2.05, 2.12]}, "bader_charges_e": {"Zr25": 2.88}, "gap_eV": {"r²SCAN+rVV10": 5.56, "HSE06-D3(BJ)": 7.06}, "band_edges_from_the_vacuum_eV": {"r²SCAN+rVV10": {"highest_filled": -10.82, "lowest_empty": -5.26}, "HSE06-D3(BJ)": {"highest_filled": -11.98, "lowest_empty": -4.92}}, "dipole_e_Å": 0.01, "positions_Å": "Zr25 15.18 11.83 17.91; F110 17.09 11.22 18.23; F116 15.98 12.85 16.23; F119 13.26 11.81 17.20; F124 15.23 10.32 16.52; F133 14.82 13.74 18.44; F143 14.66 11.03 19.52"}, {"state": "the surface with 1 H on its Zr atom and 1 F fewer", "formula": "Zr₃₂HF₁₂₇", "other_starts_relaxed_by_dft_lie_higher_by_eV": [0.07, 0.1, 0.17, 0.22], "bonded_neighbours_Å": {"Zr25": "F142 1.88, F132 1.91, F123 2.12, F116 2.17, F144 2.21, F110 2.27, H160 2.05"}, "bonds_that_tie_it_to_the_surface_Å": {"Zr25": [2.12, 2.17, 2.21, 2.27]}, "ligands'_bonds_to_metal_atoms_Å": ["H: H160–Zr23 1.99, H160–Zr25 2.05"], "rise_from_its_starting_place_Å": 0.0, "bader_charges_e": {"Zr25": 2.8, "H160": -0.55}, "gap_eV": {"r²SCAN+rVV10": 3.9, "HSE06-D3(BJ)": 4.98}, "band_edges_from_the_vacuum_eV": {"r²SCAN+rVV10": {"highest_filled": -9.17, "lowest_empty": -5.27}, "HSE06-D3(BJ)": {"highest_filled": -9.92, "lowest_empty": -4.94}}, "dipole_e_Å": 0.0, "positions_Å": "Zr23 11.29 11.24 17.03; Zr25 15.09 11.88 17.91; F110 16.87 10.55 18.36; F116 15.88 12.88 16.15; F123 15.25 10.38 16.42; F132 16.27 13.12 18.76; F142 14.33 10.90 19.32; F144 13.85 13.70 18.12; H160 13.24 11.65 17.04"}, {"state": "H₂", "formula": "H₂", "bonded_neighbours_Å": {"H1": "H2 0.74"}, "bader_charges_e": {"H1": 0.0, "H2": 0.0}}, {"state": "HF", "formula": "HF", "bonded_neighbours_Å": {"H1": "F2 0.92"}, "bader_charges_e": {"H1": 0.72, "F2": -0.72}}, {"state": "the surface without its Zr atom and 4 F", "formula": "Zr₃₁F₁₂₄", "other_starts_relaxed_by_dft_lie_higher_by_eV": [0.0, 0.06, 0.11, 0.2], "bonded_neighbours_Å": {"F121": "Zr27 1.91", "F129": "Zr24 1.89", "F109": "Zr21 1.89", "Zr24": "F139 1.89, F129 1.89, F114 2.02, F115 2.12, F140 2.15, F120 2.17", "Zr21": "F109 1.89, F137 1.89, F138 2.05, F110 2.08, F112 2.13, F124 2.15", "Zr23": "F144 1.86, F111 2.04, F113 2.07, F116 2.07, F132 2.08, F123 2.09", "Zr26": "F89 2.03, F69 2.04, F120 2.05, F91 2.05, F67 2.09, F131 2.10, F128 2.11", "F116": "Zr23 2.07, Zr7 2.21"}, "gap_eV": {"r²SCAN+rVV10": 5.34, "HSE06-D3(BJ)": 6.87}, "dipole_e_Å": -0.05, "positions_Å": "Zr21 18.72 9.60 18.00; Zr23 11.12 11.19 16.97; Zr24 13.94 15.61 17.89; Zr26 16.74 14.57 15.05; F109 17.22 10.01 19.06; F116 12.07 10.85 15.17; F121 15.20 10.43 16.27; F129 13.27 13.93 18.42"}, {"state": "ZrHF₃", "formula": "ZrHF₃", "bonded_neighbours_Å": {"Zr1": "H2 1.85, F4 1.89, F5 1.89, F3 1.89"}, "bader_charges_e": {"Zr1": 2.6, "H2": -0.54, "F3": -0.69, "F4": -0.69, "F5": -0.69}, "homo_lumo_gap_eV": {"r²SCAN+rVV10": 5.4, "HSE06-D3(BJ)": 6.43}, "positions_Å": "Zr1 8.40 8.31 8.09; H2 6.68 7.88 8.63; F3 9.31 6.68 7.78; F4 8.25 9.33 6.50; F5 9.20 9.30 9.49"}, {"state": "ZrF₄", "formula": "ZrF₄", "bonded_neighbours_Å": {"Zr1": "F5 1.90, F3 1.90, F2 1.90, F4 1.90"}, "bader_charges_e": {"Zr1": 2.75, "F5": -0.69}}, {"state": "SiH₄", "formula": "SiH₄", "bonded_neighbours_Å": {"Si1": "H2 1.48, H4 1.48, H3 1.48, H5 1.48"}, "bader_charges_e": {"Si1": 2.77, "H5": -0.69}}, {"state": "SiH₃F", "formula": "SiH₃F", "bonded_neighbours_Å": {"Si1": "H3 1.48, H2 1.48, H4 1.48, F5 1.60"}, "bader_charges_e": {"Si1": 2.96, "H4": -0.7, "F5": -0.87}}]}, "run_times": ["r²SCAN+rVV10 relaxation in our DFT code, with the learned potential PET-MAD choosing the steps, 16 runs (155 to 160 atoms): 52 to 184 s each on 16 vCPUs (AMD EPYC, AMD EPYC 9755, Intel Xeon).", "r²SCAN+rVV10 single point in our DFT code, with a search for lower electronic states, 16 runs (155 to 160 atoms): 105 to 379 s each on 16 vCPUs (AMD EPYC, AMD EPYC 9755).", "search for low forms with the learned potential PET-MAD and D3(BJ), 3 runs (155 to 160 atoms): 1,543 to 3,396 s each on 16 vCPUs (AMD EPYC, Intel Xeon).", "search for low forms with the learned potential PET-MAD and D3(BJ), 3 runs (155 to 160 atoms): 2,904 to 3,748 s each on 32 vCPUs (AMD EPYC).", "rev-vdW-DF2 single point in our DFT code, with a search for lower electronic states, 4 runs (155 to 160 atoms): 51 to 175 s each on 16 vCPUs (AMD EPYC, AMD EPYC 9755).", "RPBE single point in our DFT code, with a search for lower electronic states, 4 runs (155 to 160 atoms): 42 to 113 s each on 16 vCPUs (AMD EPYC, AMD EPYC 9755).", "HSE06-D3(BJ) single point in our DFT code, with a search for lower electronic states, 2 runs (155 to 160 atoms): 21 to 23 s each on one H200.", "ωB97M-V single point in our DFT code, with a search for lower electronic states (160 atoms): 59 s on one H200.", "HSE06-D3(BJ) single point in our DFT code, with a search for lower electronic states, 2 runs (155 to 160 atoms): 21 to 22 s each on one H100.", "ωB97M-V single point in our DFT code, with a search for lower electronic states, 3 runs (155 to 160 atoms): 62 to 64 s each on one H100.", "search for a molecule's low forms with the learned potential OrbMol-v2, 6 runs (2 to 5 atoms): 13 to 16 s each on 8 vCPUs (AMD EPYC, Intel Xeon).", "r²SCAN+rVV10 relaxation of a molecule in our DFT code, with the learned potential OrbMol-v2 choosing the steps, 6 runs (2 to 5 atoms): 10 to 37 s each on 16 vCPUs (AMD EPYC, Intel Xeon).", "r²SCAN+rVV10 single point of a molecule in our DFT code, with a search for lower electronic states, 6 runs (2 to 5 atoms): 32 to 117 s each on 8 vCPUs (AMD EPYC, Intel Xeon).", "rev-vdW-DF2 single point of a molecule in our DFT code, with a search for lower electronic states, 6 runs (2 to 5 atoms): 16 to 57 s each on 8 vCPUs (AMD EPYC, Intel Xeon).", "RPBE single point of a molecule in our DFT code, with a search for lower electronic states, 6 runs (2 to 5 atoms): 8 to 31 s each on 8 vCPUs (AMD EPYC, Intel Xeon).", "HSE06-D3(BJ) single point of a molecule in our DFT code, with a search for lower electronic states, 5 runs (2 to 5 atoms): 19 to 55 s each on 8 vCPUs (AMD EPYC, Intel Xeon).", "ωB97M-V single point of a molecule in our DFT code, with a search for lower electronic states, 5 runs (2 to 5 atoms): 66 to 266 s each on 8 vCPUs (AMD EPYC, Intel Xeon).", "HSE06-D3(BJ) single point of a molecule in our DFT code, with a search for lower electronic states (5 atoms): 12 s on one H200.", "ωB97M-V single point of a molecule in our DFT code, with a search for lower electronic states (5 atoms): 14 s on one H200.", "r²SCAN+rVV10 single point of the bulk crystal in our DFT code, with a search for lower electronic states (30 atoms): 18 s on 16 vCPUs (AMD EPYC).", "rev-vdW-DF2 single point of the bulk crystal in our DFT code, with a search for lower electronic states (30 atoms): 11 s on 16 vCPUs (AMD EPYC).", "RPBE single point of the bulk crystal in our DFT code, with a search for lower electronic states (30 atoms): 10 s on 16 vCPUs (AMD EPYC).", "HSE06-D3(BJ) single point of the bulk crystal in our DFT code, with a search for lower electronic states (30 atoms): 23 s on one H200.", "ωB97M-V single point of the bulk crystal in our DFT code, with a search for lower electronic states (30 atoms): 36 s on one H200."]}